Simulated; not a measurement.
{"series": "Ions by the loss of L from SiCl2L (L neutral), in the gas", "what_changes": "the ligand L", "about": "These values are gathered from the members' own records, and the series may have further members that aren't given here. A pair of members is compared in the methods that have both. The methods disagree on it if two put it in opposite orders, each by more than any stated margin, and it's otherwise too close to tell if one is within that margin. Signs are counted likewise. A percentage is null where the mean size is within the margin. Agreement between methods doesn't show that they're right.", "quantities": [{"quantity": "the threshold at 0 K of dissociative ionisation, in eV", "methods_and_checks": ["A threshold is the least energy that an electron has to bring for the parts at rest, with no barrier or resonance calculated, and a negative one means that the step gives out energy. Single points in PySCF, in a triple-zeta basis with diffuse functions (quadruple zeta for CCSD(T)), on ωB97X-D3(BJ) structures, with a shared spin–orbit shift and, unless the value is vertical, zero-point energy. A member may never have been made. Each ion has the lowest form that any start reached. Other isomers weren't searched for, and may lie lower. The check that follows covers only the members that are marked as within it. On 16 measured thresholds of dissociative ionisation (of halomethanes, three hydrides and three carbonyls), ωB97M-V is off by a mean of 0.25 eV (2.1%), which passes the limit of 3% that was set beforehand, as do its trends."], "members": [{"member": "e⁻ + SiCl2(C2H4) → SiCl2⁺ + C2H4 + 2 e⁻ (L = C2H4, ethylene)", "ωB97M-V": 10.51, "PBE0-D3(BJ)": 10.62, "r²SCAN-D4": 10.5, "B2GP-PLYP-D3(BJ)": 10.44, "CCSD(T)": 10.55}, {"member": "e⁻ + SiCl2(CO) → SiCl2⁺ + CO + 2 e⁻ (L = CO, carbonyl)", "note": "SiCl2(CO) has its CO only loosely held, 2.7 Å from Si at the nearest, with no true bond.", "ωB97M-V": 9.68, "PBE0-D3(BJ)": 9.57, "r²SCAN-D4": 9.4, "B2GP-PLYP-D3(BJ)": 9.57, "CCSD(T)": 9.65}, {"member": "e⁻ + SiCl2(PH3) → SiCl2⁺ + PH3 + 2 e⁻ (L = PH3, phosphine)", "ωB97M-V": 9.88, "PBE0-D3(BJ)": 9.93, "r²SCAN-D4": 9.74, "B2GP-PLYP-D3(BJ)": 9.87, "CCSD(T)": 9.89}, {"member": "e⁻ + SiCl2(PMe3) → SiCl2⁺ + PMe3 + 2 e⁻ (L = PMe3, trimethylphosphine)", "ωB97M-V": 10.65, "PBE0-D3(BJ)": 10.75, "r²SCAN-D4": 10.55, "B2GP-PLYP-D3(BJ)": 10.68, "CCSD(T)": 10.68}, {"member": "e⁻ + SiCl2(AsH3) → SiCl2⁺ + AsH3 + 2 e⁻ (L = AsH3, arsine)", "ωB97M-V": 9.77, "PBE0-D3(BJ)": 9.79, "r²SCAN-D4": 9.59, "B2GP-PLYP-D3(BJ)": 9.76, "CCSD(T)": 9.75}, {"member": "e⁻ + SiCl2(NH3) → SiCl2⁺ + NH3 + 2 e⁻ (L = NH3, ammine)", "ωB97M-V": 10.47, "PBE0-D3(BJ)": 10.4, "r²SCAN-D4": 10.24, "B2GP-PLYP-D3(BJ)": 10.36, "CCSD(T)": 10.46}, {"member": "e⁻ + SiCl2(NHMe2) → SiCl2⁺ + HNMe2 + 2 e⁻ (L = NHMe2, dimethylamine)", "ωB97M-V": 10.8, "PBE0-D3(BJ)": 10.71, "r²SCAN-D4": 10.55, "B2GP-PLYP-D3(BJ)": 10.72, "CCSD(T)": 10.84}, {"member": "e⁻ + SiCl2(NMe3) → SiCl2⁺ + NMe3 + 2 e⁻ (L = NMe3, trimethylamine)", "ωB97M-V": 10.78, "PBE0-D3(BJ)": 10.67, "r²SCAN-D4": 10.51, "B2GP-PLYP-D3(BJ)": 10.72, "CCSD(T)": 10.84}, {"member": "e⁻ + SiCl2(py) → SiCl2⁺ + pyridine + 2 e⁻ (L = py, pyridine)", "ωB97M-V": 10.62, "PBE0-D3(BJ)": 10.56, "r²SCAN-D4": 10.41, "B2GP-PLYP-D3(BJ)": 10.58, "CCSD(T)": 10.67}, {"member": "e⁻ + SiCl2(NCMe) → SiCl2⁺ + MeCN + 2 e⁻ (L = NCMe, acetonitrile)", "ωB97M-V": 10.03, "PBE0-D3(BJ)": 9.97, "r²SCAN-D4": 9.83, "B2GP-PLYP-D3(BJ)": 9.95, "CCSD(T)": 10.01}, {"member": "e⁻ + SiCl2(OH2) → SiCl2⁺ + H2O + 2 e⁻ (L = OH2, aqua)", "ωB97M-V": 10.1, "PBE0-D3(BJ)": 9.95, "r²SCAN-D4": 9.82, "B2GP-PLYP-D3(BJ)": 9.92, "CCSD(T)": 10.03}, {"member": "e⁻ + SiCl2(OMe2) → SiCl2⁺ + Me2O + 2 e⁻ (L = OMe2, dimethyl ether)", "ωB97M-V": 10.29, "PBE0-D3(BJ)": 10.12, "r²SCAN-D4": 9.99, "B2GP-PLYP-D3(BJ)": 10.18, "CCSD(T)": 10.29}, {"member": "e⁻ + SiCl2(thf) → SiCl2⁺ + THF + 2 e⁻ (L = thf, tetrahydrofuran)", "ωB97M-V": 10.44, "PBE0-D3(BJ)": 10.27, "r²SCAN-D4": 10.15, "B2GP-PLYP-D3(BJ)": 10.34, "CCSD(T)": 10.44}, {"member": "e⁻ + SiCl2(SMe2) → SiCl2⁺ + Me2S + 2 e⁻ (L = SMe2, dimethyl sulfide)", "ωB97M-V": 10.34, "PBE0-D3(BJ)": 10.34, "r²SCAN-D4": 10.17, "B2GP-PLYP-D3(BJ)": 10.29, "CCSD(T)": 10.32}], "agreement": {"margin": 0.05, "all methods": {"on_each_member's_sign": {"agree": 14, "disagree": 0}, "on_each_pair's_order": {"agree": 76, "disagree": 3, "too_close_to_tell": 12}}, "PBE0-D3(BJ) against ωB97M-V": {"on_each_member's_sign": {"agree": 14, "disagree": 0}, "on_each_pair's_order": {"agree": 78, "disagree": 3, "too_close_to_tell": 10}, "mean_difference": -0.0507, "mean_absolute_difference_as_percent_of_the_mean_size": 0.9, "mean_absolute_difference_in_changes_between_members_as_percent_of_their_mean_size": 25.3}, "r²SCAN-D4 against ωB97M-V": {"on_each_member's_sign": {"agree": 14, "disagree": 0}, "on_each_pair's_order": {"agree": 78, "disagree": 1, "too_close_to_tell": 12}, "mean_difference": -0.208, "mean_absolute_difference_as_percent_of_the_mean_size": 2.0, "mean_absolute_difference_in_changes_between_members_as_percent_of_their_mean_size": 21.6}, "B2GP-PLYP-D3(BJ) against ωB97M-V": {"on_each_member's_sign": {"agree": 14, "disagree": 0}, "on_each_pair's_order": {"agree": 81, "disagree": 0, "too_close_to_tell": 10}, "mean_difference": -0.07, "mean_absolute_difference_as_percent_of_the_mean_size": 0.7, "mean_absolute_difference_in_changes_between_members_as_percent_of_their_mean_size": 14.1}, "CCSD(T) against ωB97M-V": {"on_each_member's_sign": {"agree": 14, "disagree": 0}, "on_each_pair's_order": {"agree": 85, "disagree": 0, "too_close_to_tell": 6}, "mean_difference": 0.00429, "mean_absolute_difference_as_percent_of_the_mean_size": 0.3, "mean_absolute_difference_in_changes_between_members_as_percent_of_their_mean_size": 9.7}}}, {"quantity": "the threshold at 0 K of dissociative attachment, with the electron on what remains, in eV", "methods_and_checks": ["A threshold is the least energy that an electron has to bring for the parts at rest, with no barrier or resonance calculated, and a negative one means that the step gives out energy. Single points in PySCF, in a triple-zeta basis with diffuse functions (quadruple zeta for CCSD(T)), on ωB97X-D3(BJ) structures, with a shared spin–orbit shift and, unless the value is vertical, zero-point energy. A member may never have been made. Each ion has the lowest form that any start reached. Other isomers weren't searched for, and may lie lower. Thresholds of attachment aren't checked against measurements."], "members": [{"member": "e⁻ + SiCl2(C2H4) → SiCl2⁻ + C2H4 (L = C2H4, ethylene)", "ωB97M-V": -0.19, "PBE0-D3(BJ)": -0.14, "r²SCAN-D4": -0.17, "B2GP-PLYP-D3(BJ)": -0.23, "CCSD(T)": -0.23}, {"member": "e⁻ + SiCl2(CO) → SiCl2⁻ + CO (L = CO, carbonyl)", "note": "SiCl2(CO) has its CO only loosely held, 2.7 Å from Si at the nearest, with no true bond.", "ωB97M-V": -1.02, "PBE0-D3(BJ)": -1.19, "r²SCAN-D4": -1.27, "B2GP-PLYP-D3(BJ)": -1.1, "CCSD(T)": -1.14}, {"member": "e⁻ + SiCl2(PH3) → SiCl2⁻ + PH3 (L = PH3, phosphine)", "ωB97M-V": -0.82, "PBE0-D3(BJ)": -0.83, "r²SCAN-D4": -0.93, "B2GP-PLYP-D3(BJ)": -0.8, "CCSD(T)": -0.9}, {"member": "e⁻ + SiCl2(PMe3) → SiCl2⁻ + PMe3 (L = PMe3, trimethylphosphine)", "ωB97M-V": -0.05, "PBE0-D3(BJ)": -0.01, "r²SCAN-D4": -0.12, "B2GP-PLYP-D3(BJ)": 0.01, "CCSD(T)": -0.11}, {"member": "e⁻ + SiCl2(AsH3) → SiCl2⁻ + AsH3 (L = AsH3, arsine)", "ωB97M-V": -0.93, "PBE0-D3(BJ)": -0.97, "r²SCAN-D4": -1.09, "B2GP-PLYP-D3(BJ)": -0.91, "CCSD(T)": -1.03}, {"member": "e⁻ + SiCl2(NH3) → SiCl2⁻ + NH3 (L = NH3, ammine)", "ωB97M-V": -0.23, "PBE0-D3(BJ)": -0.36, "r²SCAN-D4": -0.43, "B2GP-PLYP-D3(BJ)": -0.31, "CCSD(T)": -0.33}, {"member": "e⁻ + SiCl2(NHMe2) → SiCl2⁻ + HNMe2 (L = NHMe2, dimethylamine)", "ωB97M-V": 0.09, "PBE0-D3(BJ)": -0.05, "r²SCAN-D4": -0.12, "B2GP-PLYP-D3(BJ)": 0.06, "CCSD(T)": 0.06}, {"member": "e⁻ + SiCl2(NMe3) → SiCl2⁻ + NMe3 (L = NMe3, trimethylamine)", "ωB97M-V": 0.08, "PBE0-D3(BJ)": -0.09, "r²SCAN-D4": -0.16, "B2GP-PLYP-D3(BJ)": 0.05, "CCSD(T)": 0.05}, {"member": "e⁻ + SiCl2(py) → SiCl2⁻ + pyridine (L = py, pyridine)", "ωB97M-V": -0.08, "PBE0-D3(BJ)": -0.2, "r²SCAN-D4": -0.27, "B2GP-PLYP-D3(BJ)": -0.09, "CCSD(T)": -0.12}, {"member": "e⁻ + SiCl2(NCMe) → SiCl2⁻ + MeCN (L = NCMe, acetonitrile)", "ωB97M-V": -0.67, "PBE0-D3(BJ)": -0.79, "r²SCAN-D4": -0.84, "B2GP-PLYP-D3(BJ)": -0.71, "CCSD(T)": -0.77}, {"member": "e⁻ + SiCl2(OH2) → SiCl2⁻ + H2O (L = OH2, aqua)", "ωB97M-V": -0.6, "PBE0-D3(BJ)": -0.81, "r²SCAN-D4": -0.85, "B2GP-PLYP-D3(BJ)": -0.74, "CCSD(T)": -0.76}, {"member": "e⁻ + SiCl2(OMe2) → SiCl2⁻ + Me2O (L = OMe2, dimethyl ether)", "ωB97M-V": -0.41, "PBE0-D3(BJ)": -0.64, "r²SCAN-D4": -0.68, "B2GP-PLYP-D3(BJ)": -0.48, "CCSD(T)": -0.5}, {"member": "e⁻ + SiCl2(thf) → SiCl2⁻ + THF (L = thf, tetrahydrofuran)", "ωB97M-V": -0.27, "PBE0-D3(BJ)": -0.49, "r²SCAN-D4": -0.53, "B2GP-PLYP-D3(BJ)": -0.32, "CCSD(T)": -0.35}, {"member": "e⁻ + SiCl2(SMe2) → SiCl2⁻ + Me2S (L = SMe2, dimethyl sulfide)", "ωB97M-V": -0.37, "PBE0-D3(BJ)": -0.42, "r²SCAN-D4": -0.5, "B2GP-PLYP-D3(BJ)": -0.38, "CCSD(T)": -0.46}], "agreement": {"margin": 0.05, "all methods": {"on_each_member's_sign": {"agree": 11, "disagree": 2, "too_close_to_tell": 1}, "on_each_pair's_order": {"agree": 76, "disagree": 3, "too_close_to_tell": 12}}, "PBE0-D3(BJ) against ωB97M-V": {"on_each_member's_sign": {"agree": 11, "disagree": 1, "too_close_to_tell": 2}, "on_each_pair's_order": {"agree": 78, "disagree": 3, "too_close_to_tell": 10}, "mean_difference": -0.109, "mean_absolute_difference_as_percent_of_the_mean_size": 29.3, "mean_absolute_difference_in_changes_between_members_as_percent_of_their_mean_size": 25.1}, "r²SCAN-D4 against ωB97M-V": {"on_each_member's_sign": {"agree": 11, "disagree": 2, "too_close_to_tell": 1}, "on_each_pair's_order": {"agree": 78, "disagree": 1, "too_close_to_tell": 12}, "mean_difference": -0.178, "mean_absolute_difference_as_percent_of_the_mean_size": 43.5, "mean_absolute_difference_in_changes_between_members_as_percent_of_their_mean_size": 21.6}, "B2GP-PLYP-D3(BJ) against ωB97M-V": {"on_each_member's_sign": {"agree": 12, "disagree": 0, "too_close_to_tell": 2}, "on_each_pair's_order": {"agree": 83, "disagree": 0, "too_close_to_tell": 8}, "mean_difference": -0.0343, "mean_absolute_difference_as_percent_of_the_mean_size": 11.7, "mean_absolute_difference_in_changes_between_members_as_percent_of_their_mean_size": 13.4}, "CCSD(T) against ωB97M-V": {"on_each_member's_sign": {"agree": 12, "disagree": 0, "too_close_to_tell": 2}, "on_each_pair's_order": {"agree": 85, "disagree": 0, "too_close_to_tell": 6}, "mean_difference": -0.08, "mean_absolute_difference_as_percent_of_the_mean_size": 19.3, "mean_absolute_difference_in_changes_between_members_as_percent_of_their_mean_size": 9.9}}}]}